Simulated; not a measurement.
{"formula": "La11Co4Ge6", "space_group": "C2/m", "property": "magnetic ground state among collinear orders", "method": {"name": "r²SCAN", "program": "dft", "known_error": "On metals of V to Ni other than oxides and halides in our tests, it told rightly whether a magnet has a net moment or is an antiferromagnet in 82 of 96, made strong magnets' net moments 14% too large on average, and gave moments to 13 of 22 that have no magnetic order. Its competing phases and elements may have used any of our builds. Put on one zero, their energies agreed within 0.13 meV per atom in nine of ten, but about one magnetic run in fifty ended in another state."}, "notes": ["The moments are spins alone, and a site's is that within a sphere whose radius is about 0.4 of its atom's shortest bond.", "A label such as La1 counts that element's sites, in the structure's order.", "The polarisation is averaged over about 0.1 eV.", "Moments that are too large can reverse the polarisation's sign, as they do in iron.", "r²SCAN puts the magnetic metals Cr, Fe and Co too low in energy beside many of their compounds, so one that has been made can seem unstable, most of all where that element is among its competing phases.", "In our tests r²SCAN made most magnetic metals' net moments too large, a few by over half. A weak moment can be several times too large, and even a large one may not be real."], "caution": "Some of these results are doubtful; see the notes after them.", "structure": {"cell": {"a": 18.733, "b": 4.357, "c": 14.213, "beta": 105.57}, "sites": [["La", "2a", 0, 0, 0], ["La", "4i", 0.093, 0, 0.2883], ["La", "4i", 0.1415, 0, 0.8498], ["La", "4i", 0.215, 0, 0.6005], ["La", "4i", 0.3415, 0, 0.8979], ["La", "4i", 0.4522, 0, 0.3755], ["Co", "4i", 0.0546, 0, 0.4784], ["Co", "4i", 0.2431, 0, 0.0345], ["Ge", "4i", 0.261, 0, 0.2306], ["Ge", "4i", 0.3712, 0, 0.5466], ["Ge", "4i", 0.4873, 0, 0.1519]], "relaxed_in": "r²SCAN", "starting_structure": "a guess, made by putting other elements into another crystal's structure, and relaxing or resizing it with learned potentials"}, "values": {"magnetic_order": "ferrimagnetic", "kind_of_order_is_decided_in_this_method": false, "net_moment_μB_per_formula_unit": 1.94, "magnetisation_T": 0.041, "site_moments_μB": {"La1": 0.12, "La2": 0.09, "La3": -0.08, "La4": 0.09, "La5": -0.04, "La6": 0.14, "Co1": -1.37, "Co2": 1.69}, "spin_polarisation_at_fermi_level_percent": 21, "list_of_orders": [{"order": "the ground state's order (spins opposed in none of the Co1–Co1 pairs at 2.29 Å, none of the Co2–Co2 pairs at 2.43 Å, all of the Co1–Co2 pairs at 7.28 Å and none of the Co1–Co1 pairs at 7.50 Å)", "energy_meV_per_magnetic_atom": -3.0}, {"order": "parallel spins", "energy_meV_per_magnetic_atom": 0}, {"order": "spins opposed in none of the Co1–Co1 pairs at 2.29 Å, none of the Co2–Co2 pairs at 2.43 Å, all of the Co1–Co2 pairs at 7.28 Å and all of the Co1–Co1 pairs at 7.50 Å", "energy_meV_per_magnetic_atom": 10.9}, {"order": "spins opposed in all of the Co1–Co1 pairs at 2.29 Å, none of the Co2–Co2 pairs at 2.43 Å, all of the Co1–Co2 pairs at 7.28 Å and all of the Co1–Co1 pairs at 7.50 Å", "energy_meV_per_magnetic_atom": 95}]}, "ground_state": {"method": "r²SCAN", "program": "dft", "energy_above_hull_meV_per_atom": 34}, "notes_on_the_results": {"notes": ["By their coarse meshes of k-points, the list's energies can be several meV off.", "The magnetic order is undecided, since the lowest states are too close to rank with confidence. One of them has a net moment of 3.9 μB per formula unit, and the values are for another. Spins are parallel out to 6.62 Å, and opposed in all of the Co1–Co2 pairs at 7.28 Å and in none of the Co1–Co1 pairs at 7.50 Å.", "This is the lowest state found from 22 collinear starts. The list's distances and energies, per Co, are from rougher runs with fewer k-points, on the structure relaxed from parallel spins. With the full k-points, and relaxed only where that promised a gain, this state lies 3.3 meV per Co below parallel spins. Relaxing this order promised next to no gain, so its structure is the one to which the parallel start relaxed. The list leaves out further states, from +13.2 up."]}}